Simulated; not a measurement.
{"formula": "BaSr3Pd2O4F4", "space_group": "P4mm", "property": "magnetic moments under pressure", "method": {"name": "r²SCAN, from cells of slightly less and more volume with the shape and atoms relaxed, at 0 K", "program": "dft", "known_error": "In our tests of r²SCAN on three strongly magnetic metals, the net moment's fall with pressure was within 12% of the measured one in two of them, but three times too small in YFe₂, and in 29 crystals whose d ln m/d ln V was 1 or more, another meta-GGA found no magnetic order in half, and typically differed by a factor of two in the rest."}, "notes": ["The remaining notes are on the crystal's structure and ground state.", "Without a U, r²SCAN can turn an insulating oxide or halide with moments into a metal.", "r²SCAN can give a metal moments that are too large, or that the real one lacks, and can choose the wrong order."], "caution": "Some of these results are doubtful; see the notes after them.", "values": {"log_moment_slope_with_log_volume": null, "hydrostatic_bulk_modulus_GPa": 93.4}, "structure": {"cell": {"a": 4.071, "c": 13.107}, "sites": [["Ba", "1a", 0, 0, 0], ["Sr", "1a", 0, 0, 0.2789], ["Sr", "1b", 0.5, 0.5, 0.4983], ["Sr", "1b", 0.5, 0.5, 0.7647], ["Pd", "1a", 0, 0, 0.6264], ["Pd", "1b", 0.5, 0.5, 0.1349], ["O", "2c", 0.5, 0, 0.1524], ["O", "2c", 0.5, 0, 0.6334], ["F", "2c", 0.5, 0, 0.3903], ["F", "2c", 0.5, 0, 0.8739]], "relaxed_in": "r²SCAN", "starting_structure": "a calculated one from the Alexandria database"}, "ground_state": {"method": "r²SCAN", "program": "dft", "energy_above_hull_meV_per_atom": 63, "magnetic_order": "ferromagnetic", "kind_of_order_is_decided_in_this_method": false}, "notes_on_the_results": {"notes": ["With 2% less and more volume (steps of 0.02 in ln V), and the shape and atoms relaxed, in the same magnetic order, the pressure changes by +1.92 and −1.81 GPa, which is a bulk modulus of 93.4 GPa. Each 1% of volume changes a by 0.26% and c by 0.48%.", "The moments are too weak for a slope, at 0.010 μB per atom. From the squeezed cell to the stretched one, the integral of the spin density's size is 0.000, 0.010 and 0.010 μB per atom.", "Its elastic constants didn't settle whether the structure is mechanically stable, and these results are for it with its symmetry kept.", "The remaining notes are on the crystal's structure and ground state.", "The magnetic order is undecided, since the lowest states are too close to rank with confidence."]}, "run_times": {"this_property": ["r²SCAN relaxation in a fixed cell, 6 runs (14 atoms, 392 k-points, spin-polarised): from 59 s (6 steps) to 83 s (7 steps) on 16 vCPUs (AMD EPYC), summing to 6.8 min."]}}